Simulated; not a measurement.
{"formula": "SmCuGa3", "space_group": "I4mm", "property": "Bader charges", "method": {"name": "r²SCAN, with Bader's analysis of the density", "program": "our DFT code", "known_error": "In our tests on ten compounds of lanthanides with 4f in the core, our DFT code's charge on the lanthanide was 0.03 to 0.08 e higher than VASP's, and no other element's differed by more."}, "notes": ["Sites are numbered by element in the order of the structure's list, and are given only where an element's atoms differ by 0.05 e or more.", "A Bader charge is not an oxidation state: in a salt it's usually smaller, and in an alloy it also counts how the atoms share the space.", "Our own script averages the atoms' charges, and gives any maximum of the density on a bond between two like atoms of a non-metal or metalloid to those atoms.", "Electrons between the atoms, as in an electride, count as an atom's unless the density has a maximum there.", "The remaining notes are on the crystal's structure and ground state.", "Sm is calculated as trivalent, with its 4f electrons held in the core, so their moment and levels are left out. Its PAW file is pslibrary's, regenerated with an added f projector that was set by agreement with VASP."], "caution": "The crystal's structure or ground state is in some doubt; see the notes after the results.", "structure": {"cell": {"a": 4.15, "c": 10.444}, "sites": [["Sm", "2a", 0, 0, 0], ["Cu", "2a", 0, 0, 0.3665], ["Ga", "2a", 0, 0, 0.5917], ["Ga", "4b", 0, 0.5, 0.2474]], "relaxed_in": "r²SCAN", "starting_structure": "a measured one from the Crystallography Open Database"}, "values": {"mean_charges_e": {"Sm": 1.51, "Cu": -0.62, "Ga": -0.3}, "charges_of_unlike_sites_e": {"Ga1": -0.53, "Ga2": -0.18}, "mean_basin_volumes_Å3": {"Sm": 19.3, "Cu": 16.3, "Ga": 18.1}}, "ground_state": {"method": "r²SCAN", "program": "our DFT code", "energy_above_hull_meV_per_atom": 0, "magnetic_order_without_4f_moments": "none"}, "notes_on_the_results": {"notes": ["The remaining notes are on the crystal's structure and ground state.", "Learned potentials relaxed some other structures of this formula and put them higher, and DFT didn't calculate them, so one may still be lower."]}, "run_times": {"this_property": ["Our DFT code, r²SCAN single point with Bader charges (5 atoms, 972 k-points): 26 s on 4 vCPUs (AMD EPYC)."]}}